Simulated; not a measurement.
{"formula": "Y2ZnSe4", "space_group": "Fd-3m", "property": "self-trapping of a carrier as a small polaron", "of": {"carrier": "electron"}, "method": {"name": "r²SCAN+rVV10 supercell at one k-point, searched from several distortions in PBEsol, with the carrier's self-interaction avoided by taking its energy from an orbital of the distorted, neutral cell and its forces from a run with a twentieth of it", "program": "VASP 6.6.1, with our DFT code for the permittivities", "known_error": "In 34 cases in oxides and halides, of which only three were free holes, it agreed with measurement on whether a carrier traps itself."}, "notes": ["A starting distortion around a single atom was calculated for Y and Zn, and for no other element.", "The remaining notes are on the crystal's structure and ground state.", "A real form can lie above another if it is made at high pressure or temperature. DFT can also misrank two forms, as r²SCAN puts rutile above anatase, and hcp Co above bcc."], "caution": "The crystal's structure or ground state is in some doubt; see the notes after the results.", "values": {"trapping_energy_eV": 0.0}, "structure": {"origin_choice": 2, "cell": {"a": 11.412}, "sites": [["Y", "16c", 0, 0, 0], ["Zn", "8b", 0.375, 0.375, 0.375], ["Se", "32e", 0.2492, 0.2492, 0.2492]], "relaxed_in": "r²SCAN+rVV10", "starting_structure": "a calculated one from the Materials Project"}, "ground_state": {"method": "r²SCAN+rVV10", "program": "our DFT code", "energy_above_hull_meV_per_atom": 47, "magnetic_order": "none"}, "notes_on_the_results": {"notes": ["The supercell has 56 atoms, and its images lie 11.4 Å apart. In that cell, at one mean-value k-point, away from Γ, VASP relaxed three starting distortions with PBEsol, in which none bound the electron, and then the likeliest of them with r²SCAN+rVV10. In r²SCAN+rVV10, at that k-point, the undistorted cell's lowest empty orbital is 55% on Y, 25% on Zn and 20% on Se, counting only what lies within spheres about the atoms, which would miss much of it if it is s-like.", "No self-trapped electron was found. From the likeliest starting structure it spread too far to count as localised in both functionals, even when the forces that it exerts on the atoms were artificially increased. So the trapping energy is given as 0. A large polaron, wider than the cell, isn't ruled out.", "The remaining notes are on the crystal's structure and ground state.", "Another structure of this formula, one built by analogy with a form of Y₂ZnS₄, in space group Pnma, lies 24 meV per atom below the crystal.", "At its size, the gap in r²SCAN+rVV10 is typically 20 to 40% too narrow, by our tests, and can be under half the real one."]}, "run_times": {"this_property": ["Our DFT code, r²SCAN single point, 2 runs (14 atoms): 7 s (3×3×3 k-mesh) and 12 s (5×5×5 k-mesh) on 4 vCPUs (AMD EPYC).", "Our DFT code, r²SCAN single point with band energies, 2 runs (14 atoms, 4×4×4 k-mesh): 11 s (bands at 2 k-points) and 21 s (bands at 32 k-points) on 4 vCPUs (AMD EPYC).", "Our DFT code, r²SCAN DFPT Γ-point phonons, permittivity and Born charges with their ground state (14 atoms, 5×5×5 k-mesh, 7×7×7 k-mesh for the density and further k-points of its own for the field's response): 74 s on 16 vCPUs (AMD EPYC)."]}}